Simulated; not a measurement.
{"formula": "Ag2CuPSe4", "space_group": "I-4", "property": "spin–orbit splittings at the band edges", "method": {"name": "r²SCAN with spin–orbit coupling", "program": "dft", "known_error": "In our tests on 11 semiconductors with no atom heavier than tellurium, r²SCAN's split-off energies were typically 5% under the measured ones (in Carrier and Wei, arXiv:cond-mat/0403409), while its gaps are usually too narrow, and its spin splittings have had only one test against measurement (Sakano et al., arXiv:1205.3005)."}, "notes": ["The bands, and so the gap, were made self-consistent with spin–orbit coupling, with no atom moved.", "Coordinates of k are in the reciprocal axes of the conventional cell.", "The remaining notes are on the crystal's structure and ground state.", "r²SCAN puts Cu's and Ag's filled d levels too high, so such a compound's gap is typically 0.6 to 1.1 eV too narrow, and can close."], "caution": "Some of these results are doubtful; see the notes after them.", "structure": {"cell": {"a": 5.94, "c": 10.573}, "sites": [["Ag", "2a", 0, 0, 0], ["Ag", "2c", 0, 0.5, 0.25], ["Cu", "2b", 0, 0, 0.5], ["P", "2d", 0, 0.5, 0.75], ["Se", "8g", 0.202, 0.2647, 0.6273]], "relaxed_in": "r²SCAN", "starting_structure": "a calculated one from the Alexandria database"}, "values": {"r²SCAN_gap_without_the_coupling_eV": 0.63, "r²SCAN_gap_with_the_coupling_eV": 0.58, "valence_top_at": "near k = (0.01, 0.04, 0)", "conduction_bottom_at": "Γ", "valence_split_off_energy_eV": 0.14, "valence_spin_splitting_meV": 32, "valence_spin_splitting_coefficient_α_eV_Å": 0.32, "conduction_spin_splitting_meV": 0, "conduction_spin_splitting_coefficient_α_eV_Å": "under 0.05"}, "ground_state": {"method": "r²SCAN", "program": "dft", "energy_above_hull_meV_per_atom": 10, "magnetic_order": "none"}, "notes_on_the_results": {"notes": ["r²SCAN's gap with the coupling, 0.58 eV, is well under HSE06's with spin–orbit coupling, 1.23, which can make the spin splittings many times too large.", "Without the coupling, the valence edge at Γ has three levels within 22 meV. With it, the second pair of levels there lies 24 meV lower than the first, and the third 157 meV lower. That fits one threefold level which the crystal field has split, with a split-off energy of 144 meV, though the levels' orbitals weren't examined.", "Without the coupling, the conduction edge isn't a threefold level that lies clear of the other bands, so it gets no split-off energy.", "Spins at the valence edge: the band's two branches lie 32 meV apart. The edge lies 0.039 Å⁻¹ from Γ, where time reversal makes them meet, and 5.6 meV higher than the band there. Near Γ they part by 2αk, with a linear coefficient α of 0.32 eV Å across [0 0 1] and next to nothing along it. The spins turn the opposite way to k as k goes round the point, in Dresselhaus's pattern. Their component along any one axis makes up at most 50% of their squared length, with each direction of k weighted by its splitting squared.", "Spins at the conduction edge: the band's two branches lie within 1 meV of each other. Near Γ they have no splitting that is linear in k, or one with a coefficient under 0.05 eV Å."]}, "run_times": {"this_property": ["r²SCAN+SOC single point with band energies (8 atoms, 75 k-points, with a search for the band edges): 2.5 min on 16 vCPUs (Intel Xeon)."]}}